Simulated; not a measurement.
{"formula": "TiRhIr2Al4", "space_group": "R-3m", "property": "electric field gradients and quadrupole couplings", "method": {"name": "r²SCAN", "program": "dft", "known_error": "These runs use the DFT code's usual PAW data, as the ground state did."}, "notes": ["The gradients are for atoms at rest. Vzz is the tensor's principal value of largest size. A coupling is the size of eQVzz/h, for the isotope's tabulated quadrupole moment Q (Stone, IAEA, INDC(NDS)-0833, 2021). A site's number counts its element's sites in the structure's order.", "Spin–orbit coupling is left out, which can move the gradients at and beside Ir. In our tests it moved some heavy elements' by next to nothing, and Bi's in Bi₂Se₃ by over half.", "At Ti, Rh, Al1 and Al2, a coarser mesh of k-points may change the gradient by up to a quarter, or by 0.04 × 10²¹ V/m² where it is small.", "The gradients are those of the magnetic state, whose order, uneven filling of the orbitals or slight distortion can give a site a gradient or an asymmetry that the structure's symmetry forbids. Where it makes a site's atoms differ, the largest is given. An NQR line leaves out the hyperfine field of that order, which would split it.", "The remaining notes are on the crystal's structure and ground state.", "r²SCAN can give a metal moments that are too large, or that the real one lacks, and can choose the wrong order."], "caution": "The crystal's structure or ground state is in some doubt; see the notes after the results.", "values": {"sites": {"Ti": {"Vzz_1e21_V_per_m2": -0.7, "asymmetry": 0.61, "isotope": "49Ti", "quadrupole_coupling_size_MHz": 4.16, "highest_NQR_line_MHz": 0.857}, "Rh": {"Vzz_1e21_V_per_m2": 3.97, "asymmetry": 0.22}, "Ir": {"Vzz_1e21_V_per_m2": 1.75, "asymmetry": 0.52, "Vzz_axis": "at 58° to its shortest bond (to Al)", "isotope": "191Ir", "quadrupole_coupling_size_MHz": 34.6, "highest_NQR_line_MHz": 18.0}, "Al1": {"Vzz_1e21_V_per_m2": 0.19, "asymmetry": 0.0, "isotope": "27Al", "quadrupole_coupling_size_MHz": 0.665, "highest_NQR_line_MHz": 0.199}, "Al2": {"Vzz_1e21_V_per_m2": 0.66, "asymmetry": 0.58, "isotope": "27Al", "quadrupole_coupling_size_MHz": 2.32, "highest_NQR_line_MHz": 0.66}}}, "structure": {"cell": {"a": 4.274, "c": 21.148}, "sites": [["Ti", "3a", 0, 0, 0], ["Rh", "3b", 0, 0, 0.5], ["Ir", "6c", 0, 0, 0.2522], ["Al", "6c", 0, 0, 0.1294], ["Al", "6c", 0, 0, 0.3797]], "relaxed_in": "r²SCAN", "starting_structure": "a calculated one from the Alexandria database"}, "ground_state": {"method": "r²SCAN", "program": "dft", "energy_above_hull_meV_per_atom": 94, "magnetic_order": "antiferromagnetic", "kind_of_order_is_decided_in_this_method": false}, "notes_on_the_results": {"notes": ["By Löwdin's projections in the DFT code, Ir's d orbitals hold 8.19 electrons, and dxy + dx²−y² − (dxz + dyz)/2 − dz² is −0.01, with z along the axis of Vzz. These counts move charge from anions to cations, so they compare only between sites with like neighbours, and to about 0.03 electron. A positive imbalance makes Vzz more positive, but uneven p orbitals, which aren't counted, often outweigh it.", "The gradient at Ir is less sure than the known error says.", "The remaining notes are on the crystal's structure and ground state.", "The magnetic order is undecided, since the lowest states are too close to rank with confidence.", "In its magnetic order, a distortion strains the crystal by up to 1.2% and shifts atoms by up to 0.02 Å, which is averaged out in the structure that is given."]}, "run_times": {"this_property": ["r²SCAN single point with electric field gradients (16 atoms, 864 k-points, spin-polarised): 1.8 min on 16 vCPUs (Intel Xeon).", "r²SCAN single point with electric field gradients on a coarser k-mesh as a check (16 atoms, 384 k-points, spin-polarised): 51 s on 16 vCPUs (Intel Xeon).", "r²SCAN single point (16 atoms, 432 k-points, spin-polarised): 90 s on 16 vCPUs (Intel Xeon).", "Together these used 66 vCPU-minutes."]}}